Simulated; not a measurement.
{"formula": "Fr2CoCl5", "space_group": "I4mm", "property": "band gap", "method": {"name": "HSE06, without phonons or spin–orbit coupling, but for the values that name the coupling", "program": "dft", "known_error": "In our tests on 44 magnetic insulators of 3d metals, HSE06 missed the measured gap, mostly an edge of absorption, by 0.7 eV on average, and was usually too wide."}, "notes": ["The least direct gap is taken within one spin.", "That is with the moments along c, and is only an estimate, since a magnet's band edges may be other states in the two methods.", "Coordinates of k are in the reciprocal axes of the conventional cell.", "The remaining notes are on the crystal's structure and ground state.", "Nearly all the compounds of Fr from which the hull is built are copies of like elements' compounds, so a missing competing phase is likelier than usual.", "r²SCAN+U+rVV10 can choose the wrong magnetic order, or give one to a crystal that really has none."], "structure": {"cell": {"a": 7.29, "c": 10.103}, "sites": [["Fr", "4b", 0, 0.5, 0], ["Co", "2a", 0, 0, 0.2164], ["Cl", "2a", 0, 0, 0.9851], ["Cl", "8c", 0.2161, 0.2161, 0.2524]], "relaxed_in": "r²SCAN+U+rVV10 (U = 2.3 eV on Co)", "starting_structure": "a guess, made by putting other elements into another crystal's structure, with its cell estimated from like compounds, by learned potentials and a fit to DFT's volumes"}, "values": {"band_gap_eV": 1.71, "gap_type": "indirect", "valence_top_at": "Γ", "conduction_bottom_at": "zone-boundary point k = (0.5, 0.5, 0.5)", "least_direct_gap_eV": 2.01, "least_direct_gap_at": "zone-boundary point k = (0.5, 0, 0.5)", "band_gap_with_spin_orbit_eV": 1.68, "sizes_of_the_largest_moments_within_atomic_spheres_μB": {"Co": 2.01}}, "ground_state": {"method": "r²SCAN+U+rVV10", "program": "dft", "energy_above_hull_meV_per_atom": 72, "band_gap_eV": 0.66, "band_gap_with_spin_orbit_eV": 0.63, "magnetic_order": "ferromagnetic"}, "notes_on_the_results": {"notes": ["Both edges belong to the majority spin.", "The gap with spin–orbit coupling is HSE06's, less the 0.03 eV that the coupling takes from the gap in r²SCAN+U+rVV10 on this structure."]}, "run_times": {"this_property": ["HSE06 single point with band energies, 2 runs (8 atoms, 3×3×3 k-mesh, bands at 6 k-points, spin-polarised): 4.9 to 15 min each on 16 vCPUs (Intel Xeon).", "PBEsol+U single point (8 atoms, 2×2×2 k-mesh, spin-polarised): 12 s on 4 vCPUs (Intel Xeon).", "PBEsol+U single point (8 atoms, 2×2×2 k-mesh, spin-polarised): 7 s on 16 vCPUs (Intel Xeon).", "PBEsol+U search for the lowest filling of the orbitals (8 atoms, 2×2×2 k-mesh, spin-polarised, light settings): 47 s on 4 vCPUs (Intel Xeon).", "Together these used 5.4 vCPU-hours."]}}